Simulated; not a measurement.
{"formula": "BiCu2AlS4", "space_group": "I-42m", "property": "orbital make-up of the electronic states", "method": {"name": "r²SCAN, with Löwdin's projections of the states", "program": "our DFT code", "known_error": "In our tests on 61 crystals, our DFT code and VASP agreed within 0.05 eV on a centre and 1 point on a share nine times in ten, but another choice of orbitals often changes a share by 10 to 60% of itself, and typically moves a centre by 0.1 eV, or by 0.3 for an early metal's d and 0.7 for a metal's p."}, "notes": ["Our DFT code projects the states on free atoms' orbitals, made orthogonal by Löwdin's method, and our own script averages over energy, so counts and shares are approximate.", "A shell's centre is the mean energy of the middle 80% of its filled states, over all its element's atoms, and its marks are the means around their 10% and 90% points. Its count includes its share of the bonds, so a formally empty shell has one too.", "The shares of the highest filled and the lowest empty state are means over any states that are degenerate with them. Those within 0.3 eV can differ, since a flatter band nearby can outweigh that state.", "The rest of the states lies in shells that aren't named, such as most elements' outer s, or in no orbital, as between the atoms. Most metals' empty p shells aren't projected on, so their neighbours' counts and shares take in part of that weight.", "These states are calculated without spin–orbit coupling, which would split Bi 6p, and could mix or swap the make-up of the band edges.", "The remaining notes are on the crystal's structure and ground state.", "The ground state's two gaps alone don't show whether spin–orbit coupling has inverted the bands.", "r²SCAN puts Cu's and Ag's filled d levels too high, so such a compound's gap is typically 0.6 to 1.1 eV too narrow, and can close.", "With spin–orbit coupling a gap in r²SCAN is usually too narrow, unless the bands are inverted, so it needn't be nearer the real one than the gap without."], "structure": {"cell": {"a": 5.666, "c": 10.477}, "sites": [["Bi", "2a", 0, 0, 0], ["Cu", "4d", 0, 0.5, 0.25], ["Al", "2b", 0, 0, 0.5], ["S", "8i", 0.2152, 0.2152, 0.3604]], "relaxed_in": "r²SCAN", "starting_structure": "a calculated one from the Alexandria database"}, "values": {"filled_shells": {"Bi 6s": {"electrons_per_atom": 2.0, "centre_eV": -10.84, "lower_mark_eV": -14.5, "upper_mark_eV": -3.7}, "Bi 6p": {"electrons_per_atom": 2.2, "centre_eV": null, "lower_mark_eV": null, "upper_mark_eV": -1.5}, "Cu 3d": {"electrons_per_atom": 9.8, "centre_eV": -1.65, "lower_mark_eV": -3.7, "upper_mark_eV": -0.6}, "Al 3p": {"electrons_per_atom": 1.6, "centre_eV": null, "lower_mark_eV": null, "upper_mark_eV": -2.1}, "S 3p": {"electrons_per_atom": 4.8, "centre_eV": -3.84, "lower_mark_eV": -5.9, "upper_mark_eV": -0.8}}, "shares_within_0.3_eV_of_the_valence_band_top_percent": {"S 3p": 47, "Cu 3d": 45, "Bi 6s": 3, "Bi 6p": 1, "Al 3p": 1, "the rest": 4}, "shares_within_0.3_eV_of_the_conduction_band_bottom_percent": {"Bi 6p": 57, "Al 3p": 14, "S 3p": 9, "Cu 3d": 5, "the rest": 16}, "shares_of_the_highest_filled_state_percent": {"S 3p": 64, "Cu 3d": 27, "Bi 6s": 6, "Bi 6p": 1, "the rest": 2}, "shares_of_the_lowest_empty_state_percent": {"Bi 6p": 64, "Al 3p": 15, "S 3p": 6, "the rest": 15}}, "ground_state": {"method": "r²SCAN", "program": "our DFT code", "energy_above_hull_meV_per_atom": 71, "magnetic_order": "none"}, "notes_on_the_results": {"notes": ["Part of Bi 6p lies far down, among the s bands, which pull its lower mark down to −11.1 eV, and can pull its centre too, which comes out at −4.59 eV, so neither is given as a value.", "Part of Al 3p lies far down, among the s bands, which pull its lower mark down to −14.0 eV, and can pull its centre too, which comes out at −7.62 eV, so neither is given as a value.", "Energies are from the valence-band top, and states are counted down to −12 eV, or −17 for Bi 6s, Bi 6p, Al 3p and S 3p. A shell may have gaps between its marks, so its centre is a mean and needn't be a level. Weight in a distant band can pull a mark far out, and the centre too."]}, "run_times": {"this_property": ["Our DFT code, r²SCAN single point with density of states (8 atoms, 6×6×6 k-mesh, 11×11×11 k-mesh for the density of states): 18 s on 16 vCPUs (AMD EPYC)."]}}